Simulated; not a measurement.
{"formula": "Cs2KTbCl6", "space_group": "Fm-3m", "property": "band gap under pressure", "method": {"name": "r²SCAN+rVV10, from cells of slightly less and more volume with the shape and atoms relaxed, at 0 K", "program": "our DFT code", "known_error": "In our tests of r²SCAN on nine mostly stiff crystals without moments, the gap's dE/d ln V was on average 1.0 eV from the measured one and its dE/dP 7 meV per GPa, though a soft crystal's error per GPa can be many times that; none of those tests used our PAW files with 4f in the core."}, "notes": ["With 4f held in the core, the band edges are those of the other electrons, and the real crystal may have a 4f level between them.", "The remaining notes are on the crystal's structure and ground state.", "A real form can lie above another if it is made at high pressure or temperature. DFT can also misrank two forms, as r²SCAN puts rutile above anatase, and hcp Co above bcc.", "Tb is calculated as trivalent, with its 4f electrons held in the core, so their moment and levels are left out. Its PAW file is pslibrary's, regenerated with an added f projector that was set by agreement with VASP.", "The gap in r²SCAN+rVV10 is usually too narrow, but the 4f levels that are left out, above all Pr's and Tb's, can really lie inside a wide gap, and make the real one narrower still."], "caution": "Some of these results are doubtful; see the notes after them.", "values": {"gap_slope_with_pressure_meV_per_GPa": -2.7, "gap_slope_with_log_volume_eV": 0.06, "least_direct_gap_slope_with_log_volume_eV": 0.06, "hydrostatic_bulk_modulus_GPa": 21.1}, "structure": {"cell": {"a": 11.095}, "sites": [["Cs", "8c", 0.25, 0.25, 0.25], ["K", "4a", 0, 0, 0], ["Tb", "4b", 0.5, 0.5, 0.5], ["Cl", "24e", 0.2635, 0, 0]], "relaxed_in": "r²SCAN+rVV10", "starting_structure": "a calculated one from the Materials Project"}, "ground_state": {"method": "r²SCAN+rVV10", "program": "our DFT code", "energy_above_hull_meV_per_atom": 13, "band_gap_eV": 5.8, "magnetic_order_without_4f_moments": "none"}, "notes_on_the_results": {"notes": ["With 2% less and more volume (steps of 0.02 in ln V), and the shape and atoms relaxed, the pressure changes by +0.44 and −0.40 GPa, which is a bulk modulus of 21.1 GPa.", "The r²SCAN+rVV10 gap changes by −2 meV when squeezed and by 0 meV when stretched, so dE/d ln V is 0.06 eV and dE/dP is −2.7 meV per GPa. The two sides differ, so that slope is rough.", "The gap stays direct, so the least direct gap has nearly the same slope.", "A slope of under 1 eV in the volume is within the method's error, so even its sign is unsure.", "The remaining notes are on the crystal's structure and ground state.", "Another structure of this formula, one from Alexandria in space group P2_1/c, lies 10 meV per atom below the crystal."]}, "run_times": {"this_property": ["Our DFT code, r²SCAN+rVV10 relaxation in a fixed cell, 3 runs (10 atoms, 5×5×5 k-mesh): from 7 s (1 step) to 10 s (3 steps) on 16 vCPUs (AMD EPYC), summing to 26 s.", "Our DFT code, r²SCAN+rVV10 single point with band energies, 3 runs (10 atoms, 3×3×3 k-mesh, bands at 8 k-points): 7 s each on 4 vCPUs (AMD EPYC), summing to 21 s.", "Together these used 8.3 vCPU-minutes."]}}